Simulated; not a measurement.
{"formula": "LaMn2Ge2", "space_group": "I4/mmm", "property": "electric field gradients and quadrupole couplings", "method": {"name": "r²SCAN", "program": "dft", "known_error": "In our tests on 74 crystals, none a known magnet or with a U, 83 quadrupole couplings lay typically 10% from the measured ones, but small ones can be far off, and in four salts with nearly degenerate d orbitals Fe's Mössbauer splittings were mostly 1.6 to 3 times too large."}, "notes": ["The gradients are for atoms at rest. Vzz is the tensor's principal value of largest size. A coupling is the size of eQVzz/h, for the isotope's tabulated quadrupole moment Q (Stone, IAEA, INDC(NDS)-0833, 2021).", "The remaining notes are on the crystal's structure and ground state.", "r²SCAN can give a metal moments that are too large, or that the real one lacks, and can choose the wrong order.", "r²SCAN's large moments on Mn made several metals' volumes over 5% too large in our tests."], "caution": "Some of these results are doubtful; see the notes after them.", "structure": {"cell": {"a": 4.235, "c": 11.003}, "sites": [["La", "2a", 0, 0, 0], ["Mn", "4d", 0, 0.5, 0.25], ["Ge", "4e", 0, 0, 0.3798]], "relaxed_in": "r²SCAN", "starting_structure": "a calculated one from the Materials Project"}, "values": {"sites": {"La": {"Vzz_1e21_V_per_m2": 0.56, "asymmetry": 0.0, "isotope": "139La", "quadrupole_coupling_size_MHz": 2.8, "highest_NQR_line_MHz": 0.6}, "Mn": {"Vzz_1e21_V_per_m2": -0.26, "asymmetry": 0.45, "Vzz_axis": "along c", "isotope": "55Mn", "quadrupole_coupling_size_MHz": 2.04, "highest_NQR_line_MHz": 0.589}, "Ge": {"Vzz_1e21_V_per_m2": 11.5, "asymmetry": 0.0, "isotope": "73Ge", "quadrupole_coupling_size_MHz": 54.5, "highest_NQR_line_MHz": 9.09}}}, "ground_state": {"method": "r²SCAN", "program": "dft", "energy_above_hull_meV_per_atom": 0, "magnetic_order": "antiferromagnetic"}, "notes_on_the_results": {"notes": ["By Löwdin's projections, Mn's d orbitals hold 5.56 electrons, and dxy + dx²−y² − (dxz + dyz)/2 − dz² is −0.05, with z along the axis of Vzz. These counts move charge from anions to cations, so they compare only between sites with like neighbours, and to about 0.03 electron. A positive imbalance makes Vzz more positive, but uneven p orbitals, which aren't counted, often outweigh it.", "At La and Ge, a coarser mesh of k-points may change the gradient by up to a quarter, or by 0.04 × 10²¹ V/m² where it is small.", "The gradients are those of the magnetic state, whose order, uneven filling of the orbitals or slight distortion can give a site a gradient or an asymmetry that the structure's symmetry forbids. Where it makes a site's atoms differ, the largest is given. Vzz runs from +0.54 to +0.56 at La and from +10.7 to +11.5 at Ge. An NQR line leaves out the hyperfine field of that order, which would split it.", "The remaining notes are on the crystal's structure and ground state.", "In its magnetic order, a distortion shifts atoms by up to 0.03 Å, which is averaged out in the structure that is given."]}, "run_times": {"this_property": ["r²SCAN single point with electric field gradients, 2 runs (20 atoms, spin-polarised): 31 s (484 k-points) and 56 s (288 k-points) on 16 vCPUs.", "r²SCAN single point (20 atoms, 256 k-points, spin-polarised): 33 s on 16 vCPUs (AMD EPYC).", "Together these used 32 vCPU-minutes."]}}